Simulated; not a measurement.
{"formula": "Li3TaO4", "space_group": "P2/c", "property": "lattice thermal conductivity", "of": {"temperature_K": 300}, "method": {"name": "the phonons' Boltzmann equation with three-phonon, four-phonon and isotope scattering, and wave-like tunnelling between branches, on forces from r²SCAN", "program": "The DFT code, phono3py 4.13 and FourPhonon 1.3, with our own scripts for the force constants", "known_error": "In our test of r²SCAN near 300 K on 7 crystals with such strongly damped phonons, it was typically a factor of 1.4 from the measured value, and mostly too low."}, "notes": ["The crystal is taken as perfectly ordered, and any mixing of its elements on one kind of site, as in a solid solution, would usually lower the conductivity, and greatly if their masses differ widely.", "The conductivity is a mean over directions, for the perfect lattice as it is at 0 K, whether or not that survives to this temperature.", "The force constants were fitted to the forces in 86 randomly displaced supercells, with Born charges found by perturbation theory with r²SCAN.", "The strongest bonds set the cubic forces' share, which says little of a loosely held atom.", "The carriers' medians are weighted by the heat that each mode carries, and that of the free path needn't be the product of the other two. These medians follow whichever modes still carry the heat, so more scattering can raise them.", "Branches are counted from the lowest at each wavevector.", "The phonons' mesh has 567 wavevectors, and a listed mode's share of the heat is that of all its equivalent wavevectors together. The modes nearest Γ also stand for the longer waves that the mesh misses, so their shares, and those of the lowest frequencies, depend on the mesh.", "Tunnelling between branches is in the conductivity, and is left out of the shares of the heat and of the medians.", "An element's sites are numbered in the order in which the structure lists them.", "Wavevectors q are in the reciprocal axes of the conventional cell.", "The values leave out spin–orbit coupling.", "The remaining notes are on the crystal's structure and ground state.", "A crystal with this formula and space group has been made, but this one began from another, predicted structure, and needn't have the same arrangement of atoms.", "In a wide-gap oxide of Ti, V, Nb, Ta, Mo or W, the gap in r²SCAN is typically 0 to 15% below the measured edge of absorption, by our tests."], "caution": "Some of these results are doubtful; see the notes after them.", "values": {"conductivity_W_per_m_K": 3.5, "conductivity_by_axis_W_per_m_K": {"a": 3.4, "b": 3.1, "c": 4.1}, "principal_conductivities_W_per_m_K": [3.1, 3.3, 4.1], "isotopically_pure_conductivity_W_per_m_K": 3.5, "conductivity_in_100_nm_grains_W_per_m_K": 2.7, "conductivity_by_axis_within_one_100_nm_grain_W_per_m_K": {"a": 2.6, "b": 2.2, "c": 3.2}, "frequency_below_which_heat_is_carried_in_100_nm_grains_cm-1": {"50%": 68, "90%": 404}, "percent_of_heat_by_the_lowest_three_branches_in_100_nm_grains": 73, "lattice_thermal_diffusivity_mm2_per_s": 1.1, "isochoric_heat_capacity_MJ_per_m3_K": 3.35, "heat_carriers": {"median_free_path_nm": 27, "median_speed_km_per_s": 3.4, "median_lifetime_ps": 6.9, "percent_of_heat_capacity_that_carries_half_the_heat": 0.39}, "frequency_below_which_heat_is_carried_cm-1": {"50%": 59, "90%": 302}, "percent_of_heat_by_frequency_cm-1": {"0 to 100": 80, "100 to 200": 6, "200 to 300": 3, "300 to 400": 3, "400 to 500": 2, "500 to 600": 2, "over 600": 3}, "percent_of_heat_by_branch": {"1": 18, "2": 38, "3": 24, "4": 3, "5": 2, "6": 1, "7 to 48": 14}, "modes_that_carry_the_most_heat": [{"branch": 2, "at": "q = (0, 1/7, 0)", "equivalent_wavevectors": 2, "frequency_cm-1": 32, "speed_km_per_s": 3.8, "lifetime_ps": 64, "percent_of_heat": 6.0}, {"branch": 3, "at": "q = (0, 0, 1/9)", "equivalent_wavevectors": 2, "frequency_cm-1": 51, "speed_km_per_s": 6.4, "lifetime_ps": 18, "percent_of_heat": 4.4}, {"branch": 2, "at": "q = (1/9, 0, −1/9)", "equivalent_wavevectors": 2, "frequency_cm-1": 35, "speed_km_per_s": 3.8, "lifetime_ps": 38, "percent_of_heat": 3.2}, {"branch": 3, "at": "q = (0, 1/7, 0)", "equivalent_wavevectors": 2, "frequency_cm-1": 43, "speed_km_per_s": 5.2, "lifetime_ps": 17, "percent_of_heat": 3.0}, {"branch": 3, "at": "q = (1/9, 0, 0)", "equivalent_wavevectors": 2, "frequency_cm-1": 44, "speed_km_per_s": 5.4, "lifetime_ps": 17, "percent_of_heat": 2.9}, {"branch": 2, "at": "q = (0, 1/7, 1/9)", "equivalent_wavevectors": 4, "frequency_cm-1": 41, "speed_km_per_s": 3.6, "lifetime_ps": 20, "percent_of_heat": 2.8}, {"branch": 2, "at": "q = (1/9, 1/7, 0)", "equivalent_wavevectors": 4, "frequency_cm-1": 40, "speed_km_per_s": 3.5, "lifetime_ps": 19, "percent_of_heat": 2.5}, {"branch": 3, "at": "q = (0, 1/7, 1/9)", "equivalent_wavevectors": 4, "frequency_cm-1": 63, "speed_km_per_s": 5.4, "lifetime_ps": 7.9, "percent_of_heat": 2.5}], "heat_capacity_weighted_anharmonic_linewidth_percent_of_frequency": 5.0, "cubic_forces_at_classical_thermal_displacements_percent_of_harmonic": 16, "four_phonon_percent_of_heat_carrying_phonons_scattering": 11, "tunnelling_percent_of_conductivity": 17}, "structure": {"cell": {"a": 5.106, "b": 6.03, "c": 5.107, "beta": 108.66}, "sites": [["Li", "2e", 0, 0.082, 0.25], ["Li", "2e", 0, 0.6318, 0.25], ["Li", "2f", 0.5, 0.8753, 0.25], ["Ta", "2f", 0.5, 0.3444, 0.25], ["O", "4g", 0.2569, 0.1366, 0.019], ["O", "4g", 0.276, 0.3921, 0.4997]], "relaxed_in": "r²SCAN", "starting_structure": "a calculated one from the Open Quantum Materials Database"}, "ground_state": {"method": "r²SCAN", "program": "dft", "energy_above_hull_meV_per_atom": 0, "magnetic_order": "none"}, "notes_on_the_results": {"notes": ["The direction of the lowest principal value lies along b.", "The conductivity would be 12% higher without four-phonon scattering, and unchanged in the relaxation-time approximation.", "Our own correction for the longest sound waves, which phono3py's mesh samples poorly, gives 15% of the conductivity.", "The grains' walls are taken to scatter every phonon. The conductivity in grains includes 0.59 W/(m K) of tunnelling, which was calculated again with the walls' scattering added to the modes' widths. The values by axis within one grain include tunnelling.", "Tunnelling isn't calculated again for the mean values without four-phonon scattering and with one isotope of each element, but is held at 0.59 W/(m K).", "By the fitted force constants, the lowest optical mode at Γ is 92 cm⁻¹, with 90% of its kinetic energy on Ta; and the lowest mode of the waves that double the cell, at q = (0, 1/2, 0), is 60 cm⁻¹, with 78% of its kinetic energy on Ta and 18% on O (12% on O2). A mode can be low because its atoms are heavy, so these shares needn't show which atom is held most loosely.", "At 300 K its phonons are strongly damped. Heat then also shifts their frequencies, which is left out, and can change the value by a third or more.", "A separate calculation of its harmonic spectrum, by frozen waves, found no imaginary mode at its own wavevectors."]}, "run_times": {"this_property": ["Drawing of randomly displaced supercells: 2 s on 4 vCPUs (AMD EPYC).", "r²SCAN single point, 48 runs: from 11 s (48 atoms, 4 k-points) to 30 s (80 atoms, 4 k-points) on 4 vCPUs (AMD EPYC), summing to 16 min.", "r²SCAN single point, 42 runs: from 7 s (64 atoms, 2×2×2 k-mesh) to 16 s (80 atoms, 12 k-points) on 16 vCPUs (AMD EPYC), summing to 7.0 min.", "r²SCAN DFPT permittivity and Born charges with their ground state (16 atoms, 60 k-points, further k-points of its own for the field's response): 8 s on 16 vCPUs (AMD EPYC).", "phono3py and FourPhonon, phonon Boltzmann transport with three-phonon scattering and randomly sampled four-phonon processes, after a fit of force constants to given forces (16 atoms, 567 three-phonon q-points): 7.7 min on 16 vCPUs (AMD EPYC).", "Together these used 5.0 vCPU-hours."]}}